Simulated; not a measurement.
{"formula": "Sr2MgUO6", "space_group": "P2_1/c", "property": "point defect", "of": {"defect": "Cr on Mg's site"}, "method": {"name": "r²SCAN supercell at one k-point, searched from several starting structures in PBEsol, corrected for its size, and set against HSE06's band edges", "program": "VASP 6.6.1, with our DFT code for the band edges and the permittivity, and pydefect 0.10.1 for the correction", "known_error": "Twenty-nine levels of Ti to Cu, nearly all in tetrahedral semiconductors, were 0.2 eV from measured ones on average, but both in gaps of over 3.5 eV were 0.8 too high; formation energies were 0.5 eV off for Schottky and Frenkel pairs, nearly all in halides, and a like calculation of neutral oxygen vacancies was 0.8 eV off."}, "notes": ["Charges from +4 to 0 were calculated, in a supercell of 80 atoms whose images lie 11.6 Å apart. There, at one mean-value k-point, away from Γ, VASP relaxed 23 defect structures with PBEsol, and then, with r²SCAN, the best at each charge that the defect held. A relaxation stops, often at its first step in the second functional, once it is predicted to gain under 4 meV more in the first or 8 meV in the second, and that gain is counted. One that runs out of steps may have up to 50 meV left. The size correction (after Kumagai and Oba) uses a static permittivity of 13.3 to 14.7 by axis.", "The band edges are HSE06's, by our DFT code, 4.0 eV apart. Aligned by the mean electrostatic potential, HSE06's valence-band top lies 0.78 eV below r²SCAN's, and its conduction-band bottom 0.87 eV above r²SCAN's, whose gap is 2.38 eV with the supercell's settings. These values leave out spin–orbit coupling, which narrows the ground state's gap by 0.29 eV. Unless it is said below, a deep level stays put while those edges move, so its depth changes by that edge's shift.", "Only the nearest neighbours are listed, so longer bonds may be left out.", "The remaining notes are on the crystal's structure and ground state.", "Where empty 5f levels set the gap, that in r²SCAN can be far narrower than a hybrid functional's, and we haven't tested it against measurement.", "With spin–orbit coupling a gap in r²SCAN is usually too narrow, so it needn't be nearer the real one than the gap without."], "caution": "Some of these results are doubtful; see the notes after them.", "structure": {"cell": {"a": 5.789, "b": 5.823, "c": 10.009, "beta": 125.16}, "sites": [["Sr", "4e", 0.2412, 0.0332, 0.7487], ["Mg", "2a", 0, 0, 0], ["U", "2d", 0.5, 0, 0.5], ["O", "4e", 0.1779, 0.2122, 0.462], ["O", "4e", 0.2468, 0.7167, 0.4592], ["O", "4e", 0.3268, 0.0186, 0.2518]], "relaxed_in": "r²SCAN", "starting_structure": "a calculated one from the Materials Project"}, "values": {"stable_charges": null, "transition_levels": null, "formation_energy_with_fermi_level_at_valence_band_top_eV": null, "formation_energy_with_fermi_level_in_mid_gap_eV": null}, "ground_state": {"method": "r²SCAN", "program": "our DFT code", "energy_above_hull_meV_per_atom": 9, "magnetic_order": "none"}, "notes_on_the_results": {"notes": ["The defect's levels aren't settled, since at a charge of 0 a run didn't finish or didn't settle.", "The study goes on without counting those runs of the defect, so none of the numbers below is settled. That leaves no calculated state at a charge of 0, though one there may be stable. It may lie far lower, so any formation energy below may be far too high, and any charge beyond those that were calculated is a guess. As the Fermi level rises through the gap, the defect's charge goes from +4 to +3, then +2, then +1, then 0. (+4/+3) lies 0.20 eV above the valence-band top and 3.84 eV below the conduction-band bottom. (+3/+2) lies 0.74 eV above the valence-band top and 3.29 eV below the conduction-band bottom. (+2/+1) lies 1.34 eV above the valence-band top and 2.70 eV below the conduction-band bottom. (+1/0) isn't settled: at a charge of 0, a state that holds its electron may be missing. It isn't known whether the defect can turn negative.", "At a charge of +4, it has 6 O at 1.83 to 1.88 Å, where Mg had 6 O at 2.11 Å. At a charge of +3, with one unpaired electron and 79% of the atoms' spin on one Cr, it has 6 O at 1.81 to 1.95 Å, where Mg had 6 O at 2.11 Å. At a charge of +2, with two unpaired electrons and 93% of the atoms' spin on one Cr, it has 6 O at 1.93 to 1.96 Å, where Mg had 6 O at 2.11 Å. At a charge of +1, with three unpaired electrons and 95% of the atoms' spin on one Cr, it has 6 O at 2.01 Å, where Mg had 6 O at 2.11 Å.", "Formation energy, not settled: −0.68 eV with the Fermi level in mid-gap (−4.98 eV at the valence-band top and 1.17 eV or less at the conduction-band bottom), under the conditions of growth that favour the defect most, with chemical potentials, counted from the elements at 0 K, of −2.61 eV for Cr and −3.51 eV for Mg, in equilibrium with solid MgO from the Materials Project, solid Sr₂UO₅ from the Materials Project and solid Sr₂CrUO₆ from Alexandria. Where the energy is below zero, the defect would form until it had moved the Fermi level. These energies put the crystal 9 meV per atom above its competing phases of other formulas, which is within the functional's error, so it is taken as level with them, which narrows the chemical potentials' range or fixes them.", "At a charge of +2 the defect can capture an electron from the conduction-band bottom, which frees 2.70 eV. Its luminescence isn't settled, since its levels aren't, so these numbers are only for information. The atoms then move, by 1.1 amu^½ Å in mass-weighted distance, and give 0.77 eV to phonons, so the emission peaks at 1.92 eV. Of that relaxation, 0.33 eV is the correction for the cell's size, mostly for the ions' polarisation beyond it. The motion and its forces are only those within the cell. By the forces that set off that motion, the phonons' mean energy is 79 meV, and so the Huang–Rhys factor is 9.8. That makes the band 0.58 eV wide at half its height in the cold, and 0.61 eV at 300 K. The two states' parabolas cross 1.2 eV up, which is the classical barrier to capture without light. Any error in HSE06's gap passes into these energies.", "At a charge of 0 at least one starting structure didn't settle, or rearranged the whole cell, and is left out. Where Cr has a partly filled d or f shell, its levels are less sure, since r²SCAN misplaces such a shell. Much of the conduction-band bottom lies on U, whose 5f levels r²SCAN misplaces, so the defect's levels are less sure than usual. That near the valence-band top, and at so high a charge, (+4/+3) may not lie in the gap at all, given the error of the correction for the cell's size."]}, "run_times": {"this_property": ["Our DFT code, r²SCAN single point (20 atoms, 36 k-points): 13 s on 4 vCPUs (AMD EPYC).", "Our DFT code, HSE06 single point with band energies (20 atoms, 36 k-points, bands at 5 k-points): 2.4 min on 16 vCPUs (AMD EPYC).", "Our DFT code, r²SCAN single point with band energies (20 atoms, 64 k-points, bands at 4 k-points): 20 s on 4 vCPUs (Intel Xeon 6975P-C).", "Our DFT code, r²SCAN DFPT Γ-point phonons, permittivity and Born charges with their ground state (20 atoms, 60 k-points, 96-point k-mesh for the field's response in a reduced basis): 82 min on 4 vCPUs (Intel Xeon Platinum 8259CL).", "pydefect, finite-size charge corrections, 24 runs: 2 to 4 s each on 4 vCPUs, summing to 55 s.", "Its runs, timed or not, include those on the perfect crystal, and any on an element, but not those behind its hull of competing phases."]}}